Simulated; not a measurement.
{"formula": "YTl", "space_group": "Pm-3m", "property": "orbital make-up of the electronic states", "method": {"name": "r²SCAN, with Löwdin's projections of the states", "program": "our DFT code", "known_error": "In our tests on 61 crystals, our DFT code and VASP agreed within 0.05 eV on a centre and 1 point on a share nine times in ten, but another choice of orbitals often changes a share by 10 to 60% of itself, and typically moves a centre by 0.1 eV, or by 0.3 for an early metal's d and 0.7 for a metal's p."}, "notes": ["Our DFT code projects the states on free atoms' orbitals, made orthogonal by Löwdin's method, and our own script averages over energy, so counts and shares are approximate.", "A shell's centre is the mean energy of the middle 80% of its filled states, over all its element's atoms, and its marks are the means around their 10% and 90% points. Its count includes its share of the bonds, so a formally empty shell has one too.", "Energies are from the Fermi level, and states are counted down to −17 eV. A shell may have gaps between its marks, so its centre is a mean and needn't be a level. Weight in a distant band can pull a mark far out, and the centre too.", "Densities of states are of both spins, and are converged to about 5%, except beside narrow peaks and in dips. Those at the Fermi level are averaged over about 0.1 eV, so beside a steep edge they take in its tail.", "The rest of the states lies in shells that aren't named, such as most elements' outer s, or in no orbital, as between the atoms. Most metals' empty p shells aren't projected on, so their neighbours' counts and shares take in part of that weight.", "The d shell of Y is wide enough to take in part of the neighbours' states, so its weight in the filled states and at the Fermi level can be too high.", "These states are calculated without spin–orbit coupling, which would split Tl 6p.", "The remaining notes are on the crystal's structure and ground state.", "A real form can lie above another if it is made at high pressure or temperature. DFT can also misrank two forms, as r²SCAN puts rutile above anatase, and hcp Co above bcc."], "structure": {"cell": {"a": 3.782}, "sites": [["Y", "1a", 0, 0, 0], ["Tl", "1b", 0.5, 0.5, 0.5]], "relaxed_in": "r²SCAN", "starting_structure": "a measured one from the Crystallography Open Database"}, "values": {"filled_shells": {"Y 4d": {"electrons_per_atom": 2.0, "centre_eV": -2.07, "lower_mark_eV": -7.2, "upper_mark_eV": -0.2}, "Tl 6s": {"electrons_per_atom": 1.3, "centre_eV": -7.08, "lower_mark_eV": -8.4, "upper_mark_eV": -4.2}, "Tl 6p": {"electrons_per_atom": 2.2, "centre_eV": -2.09, "lower_mark_eV": -5.5, "upper_mark_eV": -0.6}}, "states_at_the_fermi_level_per_eV_per_atom": 0.69, "mean_states_per_eV_per_atom_in_ranges_from_the_fermi_level": {"−1.5 to 0 eV": 0.59, "−0.3 to 0 eV": 0.71, "0 to 0.3 eV": 0.46, "0 to 1.5 eV": 1.05}, "shares_at_the_fermi_level_percent": {"Y 4d": 72, "Tl 6p": 20, "Tl 6s": 4, "the rest": 4}, "states_at_the_fermi_level_per_eV_per_atom_of_its_element": {"Y 4d": 0.99, "Tl 6s": 0.061, "Tl 6p": 0.27}}, "ground_state": {"method": "r²SCAN", "program": "our DFT code", "energy_above_hull_meV_per_atom": 30, "magnetic_order": "none"}, "notes_on_the_results": {"notes": ["Within 1.5 eV of the Fermi level the density of states, per eV and atom and averaged over about 0.1 eV, is highest (1.94) at +0.75 eV. Within 1.5 eV of the Fermi level it is lowest (0.34) at +0.25 eV.", "The remaining notes are on the crystal's structure and ground state.", "The crystal lies 30 meV per atom above another structure of this formula, one built by analogy with a form of YAl, in space group Cmcm."]}, "run_times": {"this_property": ["Our DFT code, r²SCAN single point with density of states (2 atoms, 9×9×9 k-mesh, 17×17×17 k-mesh for the density of states): 4 s on 4 vCPUs (AMD EPYC)."]}}